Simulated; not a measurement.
{"formula": "BiCoSe", "space_group": "P2_13", "property": "spin–orbit splittings at the band edges", "method": {"name": "r²SCAN with spin–orbit coupling", "program": "dft", "known_error": "In our tests on 11 semiconductors with no atom heavier than tellurium, r²SCAN's split-off energies were typically 5% under the measured ones (in Carrier and Wei, arXiv:cond-mat/0403409), while its gaps are usually too narrow, and its spin splittings have had only one test against measurement (Sakano et al., arXiv:1205.3005)."}, "notes": ["The bands, and so the gap, were made self-consistent with spin–orbit coupling, with no atom moved.", "Coordinates of k are in the reciprocal axes of the conventional cell.", "The remaining notes are on the crystal's structure and ground state.", "Without spin–orbit coupling, the gap in r²SCAN of a compound of Pb, Bi or Po can be far wider than the real one, as it is in PbTe and Bi₂Te₃.", "With spin–orbit coupling a gap in r²SCAN is usually too narrow, so it needn't be nearer the real one than the gap without.", "r²SCAN puts the magnetic metals Cr, Fe and Co too low in energy beside many of their compounds, so this crystal's energy above the hull may be too high."], "caution": "The crystal's structure or ground state is in some doubt; see the notes after the results.", "structure": {"cell": {"a": 6.133}, "sites": [["Bi", "4a", 0.3658, 0.3658, 0.3658], ["Co", "4a", 0.0172, 0.0172, 0.0172], ["Se", "4a", 0.6257, 0.6257, 0.6257]], "relaxed_in": "r²SCAN", "starting_structure": "a calculated one from the Alexandria database"}, "values": {"r²SCAN_gap_without_the_coupling_eV": 0.39, "r²SCAN_gap_with_the_coupling_eV": 0.28, "valence_top_at": "near k = (0.33, 0, 0.29)", "conduction_bottom_at": "near k = (0.07, 0.01, 0.06)", "valence_spin_splitting_meV": 170, "conduction_spin_splitting_meV": 16}, "ground_state": {"method": "r²SCAN", "program": "dft", "energy_above_hull_meV_per_atom": 115, "magnetic_order": "none"}, "notes_on_the_results": {"notes": ["Without the coupling, neither edge is a threefold level that lies clear of the other bands, so no split-off energy is given.", "Spins at the valence edge: the band's two branches lie 165 meV apart. The edge is a valley away from the k-points at which time reversal makes them meet, so it has no linear coefficient. Of such points the band comes nearest to the edge at X, 389 meV lower, near which its branches part by 2αk, with α of 0.28 eV Å along [1 0 0] and next to nothing across it.", "Spins at the conduction edge: the band's two branches lie 16 meV apart. The edge lies 0.092 Å⁻¹ from Γ, where time reversal makes them meet, and 26 meV lower than the band there. That is more than the splitting, so the edge has been moved by something else, and no linear coefficient describes it.", "The remaining notes are on the crystal's structure and ground state.", "Learned potentials relaxed some other structures of this formula and put them higher, and DFT didn't calculate them, so one may still be lower."]}, "run_times": {"this_property": ["r²SCAN+SOC single point with band energies (12 atoms, 54 k-points, with a search for the band edges over many further k-points): 23 s on 16 vCPUs (AMD EPYC)."]}}